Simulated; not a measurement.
{"formula": "Ba2ZnAs2", "space_group": "Ibam", "property": "electric field gradients and quadrupole couplings", "method": {"name": "r²SCAN+rVV10", "program": "dft", "known_error": "In our tests on 74 crystals, 83 quadrupole couplings of various elements lay typically 10% from the measured ones, and within 25% four times in five, though small ones can be far off."}, "notes": ["The gradients are for atoms at rest. Vzz is the tensor's principal value of largest size. A coupling is the size of eQVzz/h, for the isotope's tabulated quadrupole moment Q (Stone, IAEA, INDC(NDS)-0833, 2021)."], "caution": "The crystal's structure or ground state is in some doubt; see the notes after the results.", "values": {"sites": {"Ba": {"Vzz_1e21_V_per_m2": -4.61, "asymmetry": 0.78, "isotope": "137Ba", "quadrupole_coupling_size_MHz": 26.3, "highest_NQR_line_MHz": 14.4}, "Zn": {"Vzz_1e21_V_per_m2": 0.112, "asymmetry": 0.75, "isotope": "67Zn", "quadrupole_coupling_size_MHz": 0.331, "highest_NQR_line_MHz": 0.091}, "As": {"Vzz_1e21_V_per_m2": -8.63, "asymmetry": 0.24, "Vzz_axis": "at 90° to its shortest bond (to Zn)", "isotope": "75As", "quadrupole_coupling_size_MHz": 64.9, "highest_NQR_line_MHz": 32.7}}}, "structure": {"cell": {"a": 6.871, "b": 13.432, "c": 6.546}, "sites": [["Ba", "8j", 0.1961, 0.361, 0], ["Zn", "4a", 0, 0, 0.25], ["As", "8j", 0.2012, 0.1074, 0]], "relaxed_in": "r²SCAN+rVV10", "starting_structure": "a measured one from the Crystallography Open Database"}, "ground_state": {"method": "r²SCAN+rVV10", "program": "dft", "energy_above_hull_meV_per_atom": 0, "magnetic_order": "none"}, "notes_on_the_results": {"notes": ["By Löwdin's projections, As's p orbital along the axis of Vzz holds 1.46 electrons, and the two across it 1.38 each on average. These counts move charge from anions to cations, so they compare only between sites with like neighbours, and to about 0.03 electron. So small an imbalance says little about the gradient.", "The remaining notes are on the crystal's structure and ground state.", "Learned potentials relaxed some other structures of this formula and put them higher, and DFT didn't calculate them, so one may still be lower.", "At its size, the gap in r²SCAN+rVV10 is typically 20 to 40% too narrow, by our tests, and can be under half the real one."]}, "run_times": {"this_property": ["r²SCAN+rVV10 single point with electric field gradients (10 atoms, 128 k-points): 19 s on 4 vCPUs (AMD EPYC).", "r²SCAN+rVV10 single point (10 atoms, 128 k-points): 32 s on 4 vCPUs (AMD EPYC).", "Together these used 3.4 vCPU-minutes."]}}